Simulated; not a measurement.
{"formula": "Pd4Pt4Bi", "space_group": "I4/mmm", "property": "electric field gradients and quadrupole couplings", "method": {"name": "r²SCAN", "program": "our DFT code", "known_error": "These runs use's own PAW data, which differ from the ground state's."}, "notes": ["Spin–orbit coupling is left out, which can move the gradients at and beside Pt and Bi. In our tests it moved some heavy elements' by next to nothing, and Bi's in Bi₂Se₃ by over half.", "We haven't compared a gradient at Pt with measurement, so the known error doesn't cover it."], "caution": "Some of these results are doubtful; see the notes after them.", "structure": {"cell": {"a": 8.515, "c": 3.969}, "sites": [["Pd", "8h", 0.3306, 0.3306, 0], ["Pt", "8i", 0.3378, 0, 0], ["Bi", "2a", 0, 0, 0]], "relaxed_in": "r²SCAN", "starting_structure": "a calculated one from the Alexandria database"}, "values": {"sites": {"Pd": {"Vzz_1e21_V_per_m2": -2.62, "asymmetry": 0.38, "isotope": "105Pd", "quadrupole_coupling_size_MHz": 41.8, "highest_NQR_line_MHz": 12.2}, "Pt": {"Vzz_1e21_V_per_m2": 6.02, "asymmetry": 0.48}, "Bi": {"Vzz_1e21_V_per_m2": 1.8, "asymmetry": 0.0, "Vzz_axis": "along c", "isotope": "209Bi", "quadrupole_coupling_size_MHz": 18.3, "highest_NQR_line_MHz": 3.05}}}, "ground_state": {"method": "r²SCAN", "program": "our DFT code", "energy_above_hull_meV_per_atom": 17, "magnetic_order": "none"}, "notes_on_the_results": {"notes": ["The gradients are for atoms at rest. Vzz is the tensor's principal value of largest size. A coupling is the size of eQVzz/h, for the isotope's tabulated quadrupole moment Q (Stone, IAEA, INDC(NDS)-0833, 2021, and for Bi arXiv:2503.19488).", "At Bi, a coarser mesh of k-points changes the gradient by 5%.", "By Löwdin's projections in our DFT code, Bi's p orbital along the axis of Vzz holds 0.98 electrons, and the two across it 1.01 each on average. These counts move charge from anions to cations, so they compare only between sites with like neighbours, and to about 0.03 electron. In our tests an imbalance of under 0.2 electron followed the gradient poorly.", "The gradient at Pd and Pt is what is left of large parts that cancel. In our repeats of gradients over 0.3 × 10²¹ V/m² that passed our other checks, our DFT code's and VASP's sizes differed by over a quarter at 3 of 36 sites of Pd.", "At Pd and Pt, a coarser mesh of k-points may change the gradient by up to a quarter, or by 0.04 × 10²¹ V/m² where it is small."]}, "run_times": {"this_property": ["Our DFT code, r²SCAN single point with electric field gradients (9 atoms, 3,000 k-points): 2.5 min on 4 vCPUs (Intel Xeon).", "Our DFT code, r²SCAN single point with electric field gradients on a coarser k-mesh as a check (9 atoms, 1,296 k-points): 47 s on 4 vCPUs (Intel Xeon).", "Our DFT code, r²SCAN single point (9 atoms, 648 k-points): 24 s on 4 vCPUs (AMD EPYC).", "Together these used 15 vCPU-minutes."]}}